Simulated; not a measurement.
{"formula": "Ba3In2O5Cl2", "space_group": "I4/mmm", "property": "Bader charges", "method": {"name": "r²SCAN, with Bader's analysis of the density", "program": "our DFT code", "known_error": "In our tests on over 100 crystals, our DFT code's and VASP's mean charges of an element differed by 0.01 e in the median, and by about 0.3 e at most, in perchlorates, where our DFT code's match a calculation with all the electrons."}, "notes": ["A Bader charge is not an oxidation state: in a salt it's usually smaller, and in an alloy it also counts how the atoms share the space.", "Our own script averages the atoms' charges, and gives any maximum of the density on a bond between two like atoms of a non-metal or metalloid to those atoms.", "The remaining notes are on the crystal's structure and ground state.", "The gap of an oxide of Zn, Cd, In or tetravalent Sn in r²SCAN is often half the real one."], "values": {"mean_charges_e": {"Ba": 1.57, "In": 1.9, "O": -1.38, "Cl": -0.8}, "mean_basin_volumes_Å3": {"Ba": 23.9, "In": 12.0, "O": 14.5, "Cl": 29.6}}, "structure": {"cell": {"a": 4.254, "c": 25.125}, "sites": [["Ba", "2a", 0, 0, 0], ["Ba", "4e", 0, 0, 0.1605], ["In", "4e", 0, 0, 0.4177], ["O", "2b", 0, 0, 0.5], ["O", "8g", 0, 0.5, 0.0933], ["Cl", "4e", 0, 0, 0.2952]], "relaxed_in": "r²SCAN", "starting_structure": "a measured one from the Crystallography Open Database"}, "ground_state": {"method": "r²SCAN", "program": "our DFT code", "energy_above_hull_meV_per_atom": 0, "magnetic_order": "none"}, "run_times": {"this_property": ["Our DFT code, r²SCAN single point with Bader charges (12 atoms, 243 k-points): 17 s on 4 vCPUs (AMD EPYC)."]}}